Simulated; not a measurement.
{"formula": "Cs3TlMo2O8", "space_group": "P-3m1", "property": "spin–orbit splittings at the band edges", "method": {"name": "r²SCAN with spin–orbit coupling", "program": "dft", "known_error": "In our tests on 11 semiconductors with no atom heavier than tellurium, r²SCAN's split-off energies were typically 5% under the measured ones (in Carrier and Wei, arXiv:cond-mat/0403409), while its gaps are usually too narrow, and its spin splittings have had only one test against measurement (Sakano et al., arXiv:1205.3005)."}, "notes": ["The bands, and so the gap, were made self-consistent with spin–orbit coupling, with no atom moved.", "The crystal has an inversion, which with time reversal keeps every level twofold, so no band's spins are split.", "The remaining notes are on the crystal's structure and ground state.", "In a wide-gap oxide of Ti, V, Nb, Ta, Mo or W, the gap in r²SCAN is typically 0 to 15% below the measured edge of absorption, by our tests.", "With spin–orbit coupling a gap in r²SCAN is usually too narrow, so it needn't be nearer the real one than the gap without."], "caution": "Some of these results are doubtful; see the notes after them.", "values": {"r²SCAN_gap_without_the_coupling_eV": 4.31, "r²SCAN_gap_with_the_coupling_eV": 4.11, "valence_top_at": "H", "conduction_bottom_at": "K", "valence_spin_splitting_meV": 0, "valence_spin_splitting_coefficient_α_eV_Å": 0, "conduction_spin_splitting_meV": 0, "conduction_spin_splitting_coefficient_α_eV_Å": 0}, "structure": {"cell": {"a": 6.525, "c": 8.471}, "sites": [["Cs", "1a", 0, 0, 0], ["Cs", "2d", "1/3", "2/3", 0.337], ["Tl", "1b", 0, 0, 0.5], ["Mo", "2d", "1/3", "2/3", 0.7901], ["O", "2d", "1/3", "2/3", 0.997], ["O", "6i", 0.1862, 0.8138, 0.716]], "relaxed_in": "r²SCAN", "starting_structure": "a calculated one from the Alexandria database"}, "ground_state": {"method": "r²SCAN", "program": "dft", "energy_above_hull_meV_per_atom": 3, "magnetic_order": "none"}, "notes_on_the_results": {"notes": ["Without the coupling, the conduction edge at L has three levels within 409 meV. With it, the second pair of levels there lies 359 meV higher than the first, and the third 542 meV higher. The closest fit to one threefold level has a split-off energy of 325 meV. That doesn't count as a value, since levels so far apart may be unrelated, and fit by chance.", "Without the coupling, the valence edge isn't a threefold level that lies clear of the other bands, so it gets no split-off energy."]}, "run_times": {"this_property": ["r²SCAN+SOC single point with band energies (14 atoms, 36 k-points, with a search for the band edges over many further k-points): 17 s on 16 vCPUs (Intel Xeon)."]}}